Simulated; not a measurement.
{"subject": "Diffusion of one N adatom on bare TiN(100)", "series": ["Adatoms on bare TiN(100), in which the adatom changes", "N adatoms on bare faces of compounds and semiconductors, in which the substrate changes"], "substrate": "The cell has Ti₃₆N₃₆ and one adatom, in 8.96 × 8.96 Å at 90°, and is 21.9 Å high. The slab was cut from the bulk crystal, with 4 atomic layers. The lowest 2 are held at the bulk's places. Its lattice constants are r²SCAN+rVV10's. The clean slab was relaxed in each semilocal method, also from one random shake, which found nothing lower by over 0.02 eV.", "method": {"r²SCAN+rVV10": "Plane-wave PAW in the DFT code, with a cutoff of 510 eV (the middle of a smooth one), 4 × 4 k-points shifted off Γ, Gaussian smearing of 0.15 eV extrapolated to zero, and a dipole correction. Sites and saddles were run without spin, unless a test of each found a lower magnetic state. Each site and saddle is converged to 0.03 eV/Å on DFT's own forces, and each saddle's DFT curvature along its path is negative or nearly zero, unless a doubt says otherwise. Forces had an SCF tolerance of 1e-6 eV an atom, which is looser than the default. Each energy had the default, and the program's search for lower electronic states.", "rev-vdW-DF2": "Converged in the same way in the same cell, with a cutoff of 510 eV. Its points began at r²SCAN+rVV10's, and it had no search of its own for other sites or paths.", "RPBE": "Converged in the same way in the same cell, with a cutoff of 510 eV. Its points began at r²SCAN+rVV10's, and it had no search of its own for other sites or paths.", "search": "The learned potential PET-MAD-S v1.6.0, corrected to this case's 17 r²SCAN+rVV10 points, proposed the structures. From 6 unlike places it found 3 sites and traced 3 paths between sites. Exchange with the surface's atoms isn't covered. Every energy here is DFT's, but which sites a saddle joins, and the stability of each point in other directions, rest on that corrected potential.", "left_out": "The energies have no zero-point or thermal part, and no spin–orbit coupling. The cell is neutral, and the surface has no defects but those named."}, "known_errors": ["Against 87 measured barriers on flat faces, mostly of metals, r²SCAN+rVV10's median error is 26% (0.08 eV), more often too high than too low, which misses our mark of 20%. Between cases that share an adatom or a substrate and differ by over 0.1 eV, it has the right order in 169 of 186 pairs, with a mean error of 47% of the mean difference. The measurements have errors too, and those of different laboratories sometimes differ severalfold. Only 9 of them aren't on metals (Ge(001), Si(001), TiO2(110), graphene), and there the median error is 31% (0.09 eV), or 26% in PBEsol.", "Against 26 measured adsorption energies of metal atoms, nearly all on metals, r²SCAN+rVV10's median error is 26% (0.53 eV; always guessing the measured median gives 15%), and it binds too strongly in 21. That misses our mark of 10%.", "A harder search from other starts, begun on another potential, was made for 19 random cases of this sort (4 slower ones, on the less symmetric faces above all, had not ended, and may do worse). It changed 1 of 18 barriers by over 0.03 eV (+0.12 eV), and 3 more had a value in only one of the searches. Rearranged structures are only met by chance, and it met one over 0.1 eV below the usual search's lowest in 4 of those cases. In one its lowest site was 0.1 eV (3%) lower.", "Thicker or wider slabs of this sort weren't tried with an adatom."], "meanings": "An adsorption energy is from the clean slab and the free atom, and is negative where the atom binds. A barrier for hopping is the highest saddle on the lowest route that was found from the adatom's lowest site to a copy of it, less that site's energy. A structure counts as rearranged, and not as a site, if an atom of the slab has left its place, or if the adatom lies over 2 Å below where it would touch the slab from above (by covalent radii).", "doubts": ["Some of these results are doubtful; see the notes after them."], "energies_eV": {"barrier for hopping, in the easiest direction": {"r²SCAN+rVV10": 0.664, "rev-vdW-DF2": 0.665, "RPBE": 0.661}, "adsorption energy": {"r²SCAN+rVV10": -3.851, "rev-vdW-DF2": -4.15, "RPBE": -3.671}}, "agreement_between_methods": ["The barrier for hopping spans 0.004 eV among these 3 methods, or 1% of their mean size.", "The adsorption energy spans 0.479 eV among these 3 methods, or 12% of their mean size.", "They agree on the sign of each energy that more than one of them gives."], "rates_per_second": {"about": "At 25, 100, 250 and 400 °C, for crossing one copy of that saddle from the site that its barrier counts from, by transition-state theory with no tunnelling or recrossing. The prefactors haven't been checked against measurements, and an error of 0.1 eV in a barrier changes a rate 49-fold at 25 °C and 5.6-fold at 400 °C.", "hopping, in the easiest direction": {"prefactor": "6.2e12, 7.8e12, 1.1e13, 1.4e13 (assumed to be kT/h, so these rates may be tenfold off or more)", "r²SCAN+rVV10": "3.7e1, 8.4e3, 4.4e6, 1.5e8", "rev-vdW-DF2": "3.6e1, 8.1e3, 4.3e6, 1.5e8", "RPBE": "4.2e1, 9.2e3, 4.7e6, 1.6e8", "fastest_over_slowest": "1.2, 1.1, 1.1, 1.1"}}, "routes_in_r²SCAN+rVV10": {"barrier for hopping, in the easiest direction": "Routes of this height span the whole plane. On the corrected potential one of them has 4 moves, of 0.8, 0.8, 1.1 and 1.1 Å, and advances by (-3.0, 0.0) Å."}, "sites_and_saddles_in_r²SCAN+rVV10": {"lowest site": {"nearest_neighbours_A": "1 N at 1.40, 2 Ti at 2.02", "height_over_the_clean_slab's_outermost_atom_A": 1.11, "most_displaced_atom_of_the_slab": "N, by 0.13 Å", "adatom's_Bader_charge_e": -0.8, "adatom's_Hirshfeld_moment_muB": 0.0, "change_in_the_work_function_eV": 0.48, "atoms_around_the_adatom_A": "N 0.00 0.00 0.00; N 0.86 0.00 -1.11; Ti -0.76 -1.47 -1.15; Ti -0.76 1.47 -1.15; N -2.33 0.00 -1.19; Ti 2.33 -1.55 -1.28; Ti 2.33 1.55 -1.28; N 0.76 -2.98 -1.11; N 0.76 2.98 -1.11; Ti 0.74 0.00 -3.26; N -0.74 -1.49 -3.23; N -0.74 1.49 -3.23; N -2.22 -2.98 -1.11; N -2.22 2.98 -1.11; N 3.75 0.00 -1.13; Ti -2.22 0.00 -3.28"}, "saddle of the hop": {"energy_over_the_lowest_site_eV": 0.664, "nearest_neighbours_A": "1 N at 1.90, 2 Ti at 1.92", "height_over_the_clean_slab's_outermost_atom_A": 1.29, "most_displaced_atom_of_the_slab": "Ti, by 0.21 Å", "adatom's_Bader_charge_e": -0.99, "adatom's_Hirshfeld_moment_muB": 0.0, "change_in_the_work_function_eV": 0.66, "adatom's_rough_share_of_the_motion_along_the_path": 0.46, "atoms_around_the_adatom_A": "N 0.00 0.00 0.00; N 1.32 0.00 -1.36; Ti -0.33 1.42 -1.25; Ti -0.33 -1.42 -1.25; N -1.99 0.00 -1.43; Ti 2.69 -1.51 -1.46; Ti 2.69 1.51 -1.46; N 1.15 2.98 -1.30; N 1.15 -2.98 -1.30; Ti 1.13 0.00 -3.41; N -1.83 2.98 -1.29; N -1.83 -2.98 -1.29; N -0.34 1.49 -3.41; N -0.34 -1.49 -3.41; Ti -1.80 0.00 -3.46; Ti -3.34 1.50 -1.47; Ti -3.34 -1.50 -1.47"}, "other site 1": {"energy_over_the_lowest_site_eV": 0.314, "nearest_neighbours_A": "2 Ti at 1.86", "height_over_the_clean_slab's_outermost_atom_A": 1.54, "most_displaced_atom_of_the_slab": "Ti, by 0.43 Å", "adatom's_Bader_charge_e": -1.18, "adatom's_Hirshfeld_moment_muB": 0.0, "change_in_the_work_function_eV": 0.91, "atoms_around_the_adatom_A": "N 0.00 0.00 0.00; Ti 0.00 -1.35 -1.29; Ti 0.00 1.34 -1.29; N -1.65 0.00 -1.73; N 1.65 0.00 -1.73; N -1.49 2.97 -1.52; N 1.50 2.97 -1.52; N -1.49 -2.97 -1.52; N 1.50 -2.97 -1.52; Ti -3.01 1.50 -1.72; Ti -3.01 -1.51 -1.72; Ti 3.01 1.50 -1.72; Ti 3.01 -1.51 -1.72; N 0.00 1.49 -3.65; N 0.00 -1.49 -3.65; Ti -1.44 0.00 -3.72; Ti 1.44 0.00 -3.72"}}, "clean_surface": {"work_function_eV": {"r²SCAN+rVV10": 2.79, "rev-vdW-DF2": 3.18, "RPBE": 2.71}, "top_layer's_d_band_centre_from_the_Fermi_level_eV": {"r²SCAN+rVV10": {"Ti": 0.83}}}, "free_atom": {"moment_muB": {"r²SCAN+rVV10": 3.0, "rev-vdW-DF2": 3.0, "RPBE": 3.0}}, "notes_on_the_results": {"doubts": ["For the saddle of the hop and clean slab, the program warned in r²SCAN+rVV10 that it couldn't rule out a lower magnetic state."]}, "run_times": ["r²SCAN+rVV10 relaxation of a clean slab (72 atoms): 568 s on 16 vCPUs (AMD EPYC).", "search for sites and paths on the learned potential PET-MAD-S v1.6.0 (73 atoms): 99 s on 8 vCPUs (AMD EPYC).", "r²SCAN+rVV10 single points that steer the search in the DFT code, 2 runs (73 atoms): 106 to 210 s each on 16 vCPUs (AMD EPYC, Intel Xeon).", "search for sites and paths on the learned potential PET-MAD-S v1.6.0, corrected to the DFT points so far, 4 runs (73 atoms): 97 to 263 s each on 8 vCPUs (AMD EPYC).", "r²SCAN+rVV10 points that settle a minimum, and its search for lower states, in the DFT code, 2 runs (73 atoms): 541 to 623 s each on 16 vCPUs (AMD EPYC).", "r²SCAN+rVV10 points that settle a saddle, and its search for lower states, in the DFT code (73 atoms): 829 s on 16 vCPUs (AMD EPYC).", "r²SCAN+rVV10 single point of a clean slab, with the search for lower states, in the DFT code (72 atoms): 603 s on 16 vCPUs (AMD EPYC).", "r²SCAN+rVV10 states of a free atom in the DFT code (1 atoms): 41 s on 8 vCPUs (AMD EPYC).", "rev-vdW-DF2 relaxation of a clean slab, 2 runs (72 atoms): 22 to 269 s each on 16 vCPUs (AMD EPYC).", "rev-vdW-DF2 single point of a clean slab, with the search for lower states, in the DFT code (72 atoms): 230 s on 16 vCPUs (AMD EPYC).", "rev-vdW-DF2 states of a free atom in the DFT code (1 atoms): 34 s on 8 vCPUs (AMD EPYC).", "rev-vdW-DF2 points that settle a minimum, and its search for lower states, in the DFT code (73 atoms): 260 s on 16 vCPUs (AMD EPYC).", "rev-vdW-DF2 points that settle a saddle, and its search for lower states, in the DFT code (73 atoms): 231 s on 16 vCPUs (AMD EPYC).", "RPBE relaxation of a clean slab, 2 runs (72 atoms): 26 to 219 s each on 16 vCPUs (AMD EPYC).", "RPBE single point of a clean slab, with the search for lower states, in the DFT code (72 atoms): 207 s on 16 vCPUs (AMD EPYC).", "RPBE states of a free atom in the DFT code (1 atoms): 16 s on 8 vCPUs (AMD EPYC).", "RPBE points that settle a minimum, and its search for lower states, in the DFT code (73 atoms): 220 s on 16 vCPUs (AMD EPYC).", "RPBE points that settle a saddle, and its search for lower states, in the DFT code (73 atoms): 232 s on 16 vCPUs (AMD EPYC)."]}